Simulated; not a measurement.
{"formula": "AgAuSn4", "space_group": "P2/m", "property": "plasma frequency and Fermi velocity", "method": {"name": "r²SCAN", "program": "The DFT code and BoltzTraP2 26.3.1", "known_error": "In our tests on 28 metals, its plasma frequencies missed the measured ones by 13% in the median and were mostly too high, most of all in the magnets Fe and FeSn, at 1.7 and 2.6 times the measured."}, "notes": ["BoltzTraP2 interpolated the bands from 7582 irreducible k-points. The sums over the Fermi surface are at 300 K, without spin–orbit coupling. The plasma frequency is Drude's, unscreened. All electrons are taken to have one mean free path λ, which isn't calculated. Correlations that make electrons heavier are left out.", "The remaining notes are on the crystal's structure and ground state.", "r²SCAN puts grey tin, the reference for Sn, about 0.1 eV per atom too far below white tin, the metal (against the real difference in Mehl et al., arXiv:2010.07168). So a metal's formation energy can be about 0.1 eV too high for each Sn atom, as our fit to measured intermetallics also finds, with a wide scatter. That changes its energy above the hull only where elemental Sn is a competing phase."], "structure": {"cell": {"a": 4.777, "b": 4.69, "c": 6.818, "beta": 94.22}, "sites": [["Ag", "1a", 0, 0, 0], ["Au", "1h", 0.5, 0.5, 0.5], ["Sn", "2m", 0.482, 0, 0.7513], ["Sn", "2n", 0.0153, 0.5, 0.744]], "relaxed_in": "r²SCAN", "starting_structure": "a calculated one from the Alexandria database"}, "values": {"plasma_frequency_eV": 7.08, "rms_fermi_velocity_1e5_m_per_s": 10.6, "resistivity_times_mean_free_path_1e-16_ohm_m2": 11.0, "lowest_plasma_frequency_eV": 6.61, "highest_plasma_frequency_eV": 7.5, "resistivity_times_mean_free_path_along_best_axis_1e-16_ohm_m2": 10.1, "resistivity_times_mean_free_path_along_worst_axis_1e-16_ohm_m2": 12.2}, "ground_state": {"method": "r²SCAN", "program": "dft", "energy_above_hull_meV_per_atom": 96, "magnetic_order": "none"}, "notes_on_the_results": {"notes": ["The plasma frequency is 7.50 eV at 18° from c, 7.08 along b and 6.61 at 18° from the normal to the bc plane, with a root mean square of 7.08. On their own k-mesh, these sums have 0.43 states per eV and atom at the Fermi level.", "The resistivity times λ is 10.1 × 10⁻¹⁶ Ω m² at 16° from c, 10.9 along b and 12.2 at 16° from the normal to the bc plane, with a harmonic mean of 11.0.", "The remaining notes are on the crystal's structure and ground state.", "The crystal's relaxation began in space group P-1 with 6 atoms in the primitive cell, and ended within 0.03 Å of the higher symmetry of space group P2/m."]}, "run_times": {"this_property": ["r²SCAN single point with band energies (6 atoms, 288 k-points, bands at 144 k-points): 16 s on 4 vCPUs (AMD EPYC).", "r²SCAN single point with band energies, 12 runs (6 atoms, 288 k-points): from 9 s (bands at 391 k-points) to 23 s (bands at 1,895 k-points) on 16 vCPUs (AMD EPYC), summing to 3.1 min.", "BoltzTraP2, band interpolation and Boltzmann transport, 4 runs (6 atoms): from 9 s (3 bands, 144 irreducible k-points) to 51 s (4 bands, 2,820 irreducible k-points) on 4 vCPUs (AMD EPYC), summing to 81 s.", "BoltzTraP2, band interpolation and Boltzmann transport (6 atoms, 4 bands, 7,582 irreducible k-points): 2.5 min on 32 vCPUs (AMD EPYC).", "Together these used 2.3 vCPU-hours."]}}